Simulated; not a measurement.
{"property": "core-level binding energies and their shifts (XPS)", "surface": "bare cubic TaN(100), distorted", "species": "PCl3 (phosphorus trichloride), after a reaction on the surface. It is split into P (bonded to the surface's N and Ta) and 3 × Cl (bonded to the surface's Ta). Within the adsorbate 3 P–Cl bonds opened. Within the slab 3 Ta–N bonds opened.", "structure_from": "r²SCAN+rVV10 in our DFT code relaxed it, after a search with a learned potential. That search was for the whole adsorbate and met this product on the way, so other products may lie lower, and the barrier to it wasn't calculated. In that functional it lies at -7.29 eV from the clean slab and the free adsorbate.", "series": ["Core levels of the products of the adsorption of the compounds MCl3 on bare cubic TaN(100), distorted, changing the central atom M"], "slab": "The slab was cut from the bulk crystal, with 3 atomic layers. The lowest is held at the bulk's places. The best arrangements from annealing with the learned potential PET-MAD-S were at most 0.01 eV lower in DFT. Here its cell has 48 Ta, 48 N, P and 3 Cl in all, on 1.54 nm², which makes 0.65 of the added species per nm². Real cubic TaN has vacancies. This perfect, thin slab distorts, which lifts one top N in four and lowers the energy by about 0.17 eV for each top Ta. That pattern is this cell's, not a measured one, and an adsorbate can change it. The clean face is metastable, as a rearranged form of a slab of 64 atoms lies about 0.9 eV lower in r²SCAN+rVV10.", "definition": "A binding energy is the energy that takes one electron out of that atom's core shell, with the other electrons relaxed and the nuclei held, as in the main line of an X-ray photoelectron spectrum (XPS). It counts from the Fermi level. For a shift from a gas, the clean face's work function is added. A shift is this line less the other, so that a positive one is a higher binding energy. Its initial-state part is the change in the depth of the shell's Kohn–Sham level without a hole, and its final-state part is the rest, which is negative where the hole is better screened. Satellites, multiplets and vibrations are left out.", "method": "Plane-wave PAW DFT in VASP 6.6.1, in r²SCAN, RPBE and PBEsol, all on that one structure, with a cutoff of 450 eV, real-space projectors, Gaussian smearing of 0.15 eV, a Γ-centred 3×3 mesh, and the Coulomb kernel cut off across the vacuum. The PAW files are Ta_pv, N_GW, P_GW and Cl_GW. Each energy is the difference of two self-consistent total energies, with and without the hole (ΔSCF). The hole is spherical and has no spin, and the rest of the core is frozen. The runs have no spin. The electron goes to the Fermi level. Our own classical correction, for a charge and its mirror image with the calculated dipole, takes out the repulsion of the hole's periodic images. Charges are Bader's, from critic2, and count the hole's own. They're only a rough guide to a shift, since a hole makes its atom's basin swell, and the border between two atoms of one element moves easily. So a species' gain of Bader electrons overstates what the hole draws from the slab, most of all where its atom is bonded to the surface. A bond here is a distance within about 0.4 Å of the sum of two covalent radii.", "scale": "The calculation gives only differences, so each functional is made to match one measured line of each element, which no shift depends on: P 2p3/2 at 137.04 eV in PH3 gas (our estimate from the 136.87 eV of Perry et al., 1974, on a later calibration); Cl 2p3/2 at 207.39 eV in HCl gas (as given by Beach, 1985); Ta 4f7/2 at 21.6 eV from the Fermi level in tantalum (as given by the X-Ray Data Booklet); N 1s at 405.52 eV in NH3 gas (as given by Jana and Herbert, 2023).", "known_errors": "Our lab check was on faces of metals, clean and with atoms or small molecules. r²SCAN missed 19 measured shifts of the substrate's own top atoms by 0.07 eV on average, or 20% of their mean size (RPBE by 0.06 eV and PBEsol by 0.06 eV), and by 0.1 at most, and had the right sign in 15 of the 15 of 0.2 eV or more. It missed 34 binding energies by 0.20 eV on average, or 0.05% (RPBE by 0.26 eV and PBEsol by 0.27 eV), and by 0.7 at most. In a change of those from one species or surface to another it missed by 0.29 eV, or 23% of the changes' mean size. That met our own marks. It had no case like this one, with such a species on this sort of substrate, so these values' errors may be larger. The scale of Ta is set in a metallic crystal, and carries over to other materials less well. On such scales r²SCAN's binding energies of gases were off from measurements by -0.1 to +0.1 eV for Sn, -1.2 to -0.3 eV for Ti, -1.1 to -0.3 eV for Cr, +0.3 to +0.4 eV for Fe and +0.2 to +0.9 eV for Co (at most 0.3%), and no other element was tested. A distance between such a line and another element's has that error too, and shifts between like compounds should be surer. On the molecules by which we chose the PAW files, r²SCAN's shifts differed on average from those of all-electron PySCF, whose whole core relaxes, by 0.25 eV for P (7%; 6 molecules; 0.10 eV in the final-state part alone), 0.09 eV for Cl (3%; 7 molecules; 0.03 eV in the final-state part alone), 0.19 eV for Ta (6%; 3 molecules; 0.07 eV in the final-state part alone) and 0.04 eV for N (1%; 8 molecules; 0.02 eV in the final-state part alone). In tests on Al, Cu or Ru, a line moved by 0.02 eV on average and 0.07 at most with the holes twice as far apart, at the same coverage (6 holes, in PBEsol); by 0.01 eV on average and 0.02 at most with a finer k-mesh (6 holes, in PBEsol); by 0.04 eV on average and 0.14 at most with a cutoff of 600 eV and exact projectors (6 holes, in r²SCAN). At the top of a tall species the holes' distance moved one by 0.11 eV. No thicker slab of a metal was tested. No shift of a surface species from a free molecule was checked against measurements, and such a one also has the error of the face's vacuum level. The lines are for this coverage, and include the field of the species in the other cells. In three PBEsol tests outside metals, a quarter of the coverage moved a line by 0.14 to 0.37 eV, or 14 to 27% of the species' change to the vacuum level. A line also depends on its structure: bonds 0.02 Å shorter moved one molecule's Hf 4f by 0.22 eV.", "substrate": {"about": "Its own lines are of a hole in a supercell of 128 atoms of the bulk crystal, at the slab's calculated lattice. The scales' crystals have lattices of their own, so even a pure metal's line can differ a little from the one that sets its scale.", "doubt": "Ta's levels in the clean slab's middle lie 0.8 eV higher than the bulk's, from the Fermi level in r²SCAN. So the slab is probably too thin, or too distorted, and its lines and shifts may be off by as much.", "binding_energy_eV": {"Ta 4f7/2": {"r²SCAN": 24.02, "RPBE": 23.92, "PBEsol": 23.89}, "N 1s": {"r²SCAN": 398.42, "RPBE": 398.45, "PBEsol": 398.64}}, "clean_face's_work_function_eV": {"r²SCAN": 3.28, "RPBE": 3.18, "PBEsol": 3.49}, "work_function_with_the_species_in_r²SCAN_eV": 4.61}, "lines": [{"line": "P 2p3/2", "atom": "P1", "which_is": "P, bonded to N and 2 Ta of the surface", "atoms_like_it_with_itself": 1, "bond_lengths_ang": {"surface N": [1.73], "surface Ta": [2.48, 2.49]}, "height_over_the_clean_face's_outermost_heavy_atom_ang": 1.0, "binding_energy_eV": {"r²SCAN": 128.98, "RPBE": 129.03, "PBEsol": 129.13}, "shifts": [{"from": "free PCl3's P bonded to 3 Cl", "eV": {"r²SCAN": -7.6, "RPBE": -7.42, "PBEsol": -7.12}, "initial-state_part_in_r²SCAN_eV": -4.11, "final-state_part_in_r²SCAN_eV": -3.49}], "in_r²SCAN": {"bader_charge_without_and_with_the_hole_e": [0.07, -0.24], "species'_gain_of_bader_electrons_with_the_hole": 1.32, "correction_for_the_hole's_images_already_included_eV": 0.0}}, {"line": "Cl 2p3/2", "atom": "Cl2", "which_is": "Cl, bonded to Ta of the surface", "atoms_like_it_with_itself": 3, "bond_lengths_ang": {"surface Ta": [2.36]}, "height_over_the_clean_face's_outermost_heavy_atom_ang": 1.8, "binding_energy_eV": {"r²SCAN": 198.18, "RPBE": 198.21, "PBEsol": 198.19}, "shifts": [{"from": "free PCl3's Cl bonded to P", "eV": {"r²SCAN": -4.93, "RPBE": -4.9, "PBEsol": -4.71}, "initial-state_part_in_r²SCAN_eV": -2.63, "final-state_part_in_r²SCAN_eV": -2.3}], "in_r²SCAN": {"bader_charge_without_and_with_the_hole_e": [-0.61, 0.01], "species'_gain_of_bader_electrons_with_the_hole": 0.48, "range_of_the_like_atoms'_initial-state_shifts_from_this_one_eV": [-0.01, 0.04], "correction_for_the_hole's_images_already_included_eV": -0.02}}, {"line": "Ta 4f7/2", "atom": "Ta3", "which_is": "surface Ta bonded to 5 N, and to Cl of the species", "atoms_like_it_with_itself": 3, "bond_lengths_ang": {"N": [2.17, 2.21, 2.26, 2.31, 2.31], "species Cl": [2.35]}, "height_over_the_clean_face's_outermost_heavy_atom_ang": -0.5, "binding_energy_eV": {"r²SCAN": 24.14, "RPBE": 23.97, "PBEsol": 23.93}, "shifts": [{"from": "the substrate's own line", "eV": {"r²SCAN": 0.12, "RPBE": 0.05, "PBEsol": 0.04}, "initial-state_part_in_r²SCAN_eV": 0.05, "final-state_part_in_r²SCAN_eV": 0.07}], "in_r²SCAN": {"bader_charge_without_and_with_the_hole_e": [2.04, 1.53], "range_of_the_like_atoms'_initial-state_shifts_from_this_one_eV": [-0.04, 0.05], "correction_for_the_hole's_images_already_included_eV": 0.0}}, {"line": "N 1s", "atom": "N4", "which_is": "surface N bonded to 2 Ta, and to P of the species", "atoms_like_it_with_itself": 1, "bond_lengths_ang": {"Ta": [2.02, 2.03], "species P": [1.73]}, "height_over_the_clean_face's_outermost_heavy_atom_ang": 0.9, "binding_energy_eV": {"r²SCAN": 396.87, "RPBE": 396.89, "PBEsol": 397.07}, "shifts": [{"from": "the substrate's own line", "eV": {"r²SCAN": -1.55, "RPBE": -1.56, "PBEsol": -1.56}, "initial-state_part_in_r²SCAN_eV": -1.72, "final-state_part_in_r²SCAN_eV": 0.17}], "in_r²SCAN": {"bader_charge_without_and_with_the_hole_e": [-1.63, -1.39], "correction_for_the_hole's_images_already_included_eV": 0.0}}, {"line": "Ta 4f7/2", "atom": "Ta5", "which_is": "surface Ta bonded to 4 N, and to P of the species", "atoms_like_it_with_itself": 2, "bond_lengths_ang": {"N": [2.18, 2.23, 2.25, 2.26], "species P": [2.49]}, "height_over_the_clean_face's_outermost_heavy_atom_ang": -0.7, "binding_energy_eV": {"r²SCAN": 23.48, "RPBE": 23.35, "PBEsol": 23.31}, "shifts": [{"from": "the substrate's own line", "eV": {"r²SCAN": -0.54, "RPBE": -0.57, "PBEsol": -0.59}, "initial-state_part_in_r²SCAN_eV": -0.66, "final-state_part_in_r²SCAN_eV": 0.12}], "in_r²SCAN": {"bader_charge_without_and_with_the_hole_e": [1.6, 1.03], "correction_for_the_hole's_images_already_included_eV": 0.0}}], "agreement_of_the_functionals": {"shifts_whose_sign_they_agree_on": 4, "shifts_whose_sign_they_disagree_on": 0, "other_shifts_within_0.1_eV_of_zero_in_one_or_more": 1, "their_mean_span": "0.17 eV, or 6% of the shifts' mean size"}, "clean_face's_top_atoms'_binding_energies_in_r²SCAN_eV": ["N bonded to 5 Ta, 0.0 Å deep: 397.65", "Ta bonded to 5 N, 0.7 Å deep: 23.85", "N bonded to 5 Ta, 0.6 Å deep: 397.33"], "structure": {"about": "In Å, with z along the outward normal. The atoms with lines are numbered, and the rest of the species and the slab's nearest atoms follow.", "cell_ang": [[12.409, 0.0, 0.0], [0.0, 12.409, 0.0], [0.0, 0.0, 17.0]], "atoms": ["P1 0.00 0.00 0.00", "Cl2 -4.43 -0.95 0.82", "Ta3 -7.71 -1.08 -1.51", "N4 -0.02 1.72 -0.13", "Ta5 -1.53 -1.04 -1.67", "Cl -7.99 -1.25 0.82", "Cl -7.93 2.37 0.84", "Ta 1.44 2.02 -1.51", "Ta -1.46 2.03 -1.54", "N -6.29 0.55 -1.42", "N -1.59 -0.84 -3.83", "N -6.14 -2.62 -1.35", "N 0.00 -2.64 -1.40", "N -3.12 -2.63 -1.62", "N -3.11 0.58 -1.54", "N -9.35 -2.64 -1.60", "N -7.73 -0.83 -3.80", "N -9.32 0.58 -1.57", "Ta -4.71 -1.01 -1.52", "Ta -7.71 2.20 -1.51", "Ta 1.53 -1.01 -1.67", "N -0.01 3.78 -1.58", "Ta -6.37 -2.52 -3.62", "Ta -0.17 -2.56 -3.71", "Ta 0.04 0.57 -3.54", "Ta -2.95 -2.57 -3.79", "Ta -7.71 -4.06 -1.71", "Ta -9.17 -2.53 -3.80", "N -6.10 3.66 -1.30", "N -9.39 3.67 -1.63", "Ta -6.06 0.54 -3.66"]}, "run_times": ["the ground state of a slab in VASP, in PBEsol and then RPBE and then r²SCAN (100 atoms): 1,895 s on 16 vCPUs (AMD EPYC).", "a core hole of a slab in VASP, in PBEsol and then RPBE and then r²SCAN, 5 runs (100 atoms): 1,923 to 3,454 s each on 16 vCPUs (AMD EPYC, Intel Xeon)."]}